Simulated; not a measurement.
{"formula": "Sn5(BF4)F9", "space_group": "P2_1/c", "property": "point defect", "of": {"defect": "Be on B's site"}, "method": {"name": "HSE06 supercell at one k-point, with the atoms held where r²SCAN+rVV10 left them after a search in PBEsol, and corrected for its size", "program": "VASP 6.6.1, with our DFT code for the band gap and the permittivities, and pydefect 0.10.1 for the correction", "known_error": "Only two deep acceptors' levels were checked, which were 0.06 and 0.13 eV deeper than measured; it binds localised holes less deeply than our study in r²SCAN, by up to 2 eV in the widest gaps."}, "notes": ["Charges from +1 to −1 were calculated, in a supercell of 152 atoms whose images lie 13.8 Å apart. There, at one mean-value k-point, away from Γ, VASP relaxed nine defect structures with PBEsol, and then, with r²SCAN+rVV10, the best at each charge that the defect held. A relaxation stops, often at its first step in the second functional, once it is predicted to gain under 4 meV more in the first or 8 meV in the second, and that gain is counted. One that runs out of steps may have up to 50 meV left. The size correction (after Kumagai and Oba) uses a static permittivity of 10.8 to 17.4 by axis.", "This Be has no valence electron left to give once the defect's charge is −1, so at +1 the further holes are on the host's atoms. Only the nearest neighbours are listed, so longer bonds may be left out.", "The remaining notes are on the crystal's structure and ground state.", "The gap of a halide in r²SCAN+rVV10 is typically 25 to 35% too narrow, by our tests."], "caution": "Some of these results are doubtful; see the notes after them.", "structure": {"cell": {"a": 13.453, "b": 7.546, "c": 13.801, "beta": 119.36}, "sites": [["Sn", "4e", 0.0517, 0.109, 0.3423], ["Sn", "4e", 0.1251, 0.5961, 0.5054], ["Sn", "4e", 0.2348, 0.084, 0.6811], ["Sn", "4e", 0.2982, 0.6096, 0.8183], ["Sn", "4e", 0.3791, 0.16, 0.9984], ["B", "4e", 0.4237, 0.6989, 0.1328], ["F", "4e", 0.0132, 0.1396, 0.9541], ["F", "4e", 0.078, 0.0908, 0.6834], ["F", "4e", 0.1179, 0.0162, 0.5026], ["F", "4e", 0.1452, 0.6229, 0.8242], ["F", "4e", 0.1934, 0.0307, 0.1639], ["F", "4e", 0.2017, 0.6952, 0.176], ["F", "4e", 0.2266, 0.1545, 0.0014], ["F", "4e", 0.2713, 0.1677, 0.3666], ["F", "4e", 0.3038, 0.5249, 0.3711], ["F", "4e", 0.3645, 0.6373, 0.6088], ["F", "4e", 0.3555, 0.5749, 0.0509], ["F", "4e", 0.445, 0.6388, 0.2362], ["F", "4e", 0.4741, 0.2244, 0.3688]], "relaxed_in": "r²SCAN+rVV10", "starting_structure": "a calculated one from the Materials Project"}, "values": {"host_band_gap_eV": 4.92, "stable_charges": [1, -1], "transition_levels": [{"charges": "+1/-1", "above_valence_band_eV": 1.68, "below_conduction_band_eV": 3.24}]}, "ground_state": {"method": "r²SCAN+rVV10", "program": "our DFT code", "energy_above_hull_meV_per_atom": 0, "magnetic_order": "none"}, "notes_on_the_results": {"notes": ["VASP then ran HSE06 on three of the defect's structures and on the perfect cell, with the atoms held. Those are the states that were stable in r²SCAN or might become so, and the hybrid hasn't tested any other charge. The valence-band top is the perfect cell's highest level, moved by r²SCAN's step from its k-point to the true top, and the gap of 4.9 eV is HSE06's by our DFT code. These values leave out spin–orbit coupling, which narrows the ground state's gap by 0.03 eV.", "As the Fermi level rises through the gap, the defect's charge goes from +1 to −1. (+1/−1) lies 1.68 eV above the valence-band top and 3.24 eV below the conduction-band bottom. It takes more than one electron at once (negative U), and there the charge 0 lies 0.74 eV higher.", "Counting from the valence-band top, the study from r²SCAN+rVV10's energies, in the same gap, has (+1/0) unsettled at 1.44 eV; (0/−1) at 1.72 eV. That study's energy at a charge of 0 isn't plain r²SCAN's, whose self-interaction tends to spread a carrier. The trapped hole's energy is taken from its orbital, as calculated in the same structure without that carrier.", "At a charge of −1, it has 4 F at 1.54 to 1.60 Å, where B had 4 F at 1.39 to 1.42 Å, and lies 0.3 Å off the site. At a charge of +1, it has 4 F at 1.51 to 1.71 Å, where B had 4 F at 1.39 to 1.42 Å, and lies 0.5 Å off the site, and one F atom has moved 2.4 Å off its site.", "With self-interaction taken out, the study in r²SCAN traps a hole 1.72 eV from the valence-band top, at a charge of 0. Methods can differ by half an eV or more on such a carrier, even on one structure.", "At a charge of +1 at least one starting structure didn't settle, or rearranged the whole cell, and is left out.", "HSE06 often makes so wide a gap too narrow, by a few tenths of an eV or, in the widest, by over 2 eV, so levels may lie further from one edge or both than is given, and one just inside the true gap may be missed.", "The remaining notes are on the crystal's structure and ground state.", "The crystal's relaxation moved far from the starting structure."]}, "run_times": {"this_property": ["Our DFT code, r²SCAN single point, 2 runs (76 atoms): 9 s (9 k-points) and 35 s (45 k-points) on 16 vCPUs (AMD EPYC).", "Our DFT code, r²SCAN single point with band energies, 4 runs (76 atoms): from 26 s (24 k-points, bands at 4 k-points) to 70 s (9 k-points, bands at 52 k-points) on 16 vCPUs (AMD EPYC), summing to 3.1 min.", "Our DFT code, HSE06 single point with band energies (76 atoms, 9 k-points, bands at 3 k-points): 11 min on 32 vCPUs (AMD EPYC).", "Our DFT code, r²SCAN DFPT Γ-point phonons, permittivity and Born charges with their ground state (76 atoms, 9 k-points, further k-points of its own for the field's response): 6.0 min on 16 vCPUs (AMD EPYC).", "pydefect, finite-size charge corrections, 20 runs: 2 to 3 s each on 4 vCPUs, summing to 49 s.", "Its runs, timed or not, include those on the perfect crystal, and the semilocal search for the defect's structures."]}}